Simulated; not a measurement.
{"material": "amorphous Si₂₉Sn₂₉In₂₆Zn₁₆ oxide", "family": "amorphous oxide semiconductors", "design": {"base": "In", "second": "Sn", "second_percent": 29, "third": "Zn", "third_percent": 16, "fourth": "Si", "fourth_percent": 29}, "nominal_atomic_percent": {"In": 9.59, "O": 63.1, "Si": 10.7, "Sn": 10.7, "Zn": 5.9}, "method": "The learned potential PET-MAD-S 1.6 cooled 6 melts of about 103 atoms (starting temperature 3600 to 4200 K) at 79 to 93 K/ps, with its pressure corrected to DFT's, to 45% of their starting temperature, and then to 300 K in a few ps. r²SCAN+rVV10 then relaxed each glass's atoms and volume at 0 K. Springs kept the hot anions from pairing. So fast a quench leaves more disorder than a real glass has, and the composition may really crystallise or unmix. VASP then calculated the cells in r²SCAN+rVV10 at one k-point, without spin. A cell counts as relaxed if no force is over 0.15 eV/Å. A learned potential proposes how the ions follow a strain or a field, and directions in which it slides are pinned. That can leave one cell's modulus a fifth too high. The moduli are Voigt's averages, an upper bound. Neighbours are counted within 1.32 times the cation's usual distance to its three nearest anions, and their means are over the cations. The mean bond length averages each kind of bond's median. The formation energy is from the elements' crystals and molecules, whose runs had their own cutoff and k-meshes, with no correction. The electrons' responses are plain r²SCAN's. ε∞ is from our DFT code, by perturbation theory on a 3×3×3 mesh, with the cells as VASP had relaxed them. The ions' part of κ is VASP's, with Born charges from a finite field at one k-point. The spectrum is VASP's, of independent electrons on a 3×3×3 mesh, with the empty bands raised by HSE06's shift. Tauc's line is fitted where α is 30,000 to 200,000 per cm, and no gap is given where it ends well below the cells' lowest transitions. The index is at 633 nm, from our DFT code's ε∞, with that spectrum's dispersion.", "check_against_measurements": {"summary": "Against measurements on dense films and bulk glasses of oxides and oxynitrides, this method's mean error, and its root-mean-square error in a change, were: density 1% low and 5% (45 cases); Young's modulus 18% low and 21% (29 cases); index 1% high and 3% (34 cases); dielectric constant κ 3% low and 37% (76 cases); Tauc gap 13% low and 23% (31 cases, and 1 with no value). Over amorphous materials of all sorts, they were 1% high and 2% for 50 bond lengths, and 1% high and 13% for 53 coordination numbers. No formation energy or thermal conductivity was compared. Those cases had ε∞ from VASP's finite field at one k-point, so the index and κ with our DFT code's ε∞ haven't been compared with measurements.", "properties": {"density": {"bar": "met", "least_change_taken_as_resolved": "12%"}, "Young's modulus": {"bar": "missed, with an error in a change of 21% (23% among films), against a bar of 11% and 64% for predicting no change", "least_change_taken_as_resolved": "26%"}, "refractive index": {"bar": "missed, with an error in a change of 4.1% among films, against a bar of 3.5% and 19% for predicting no change", "least_change_taken_as_resolved": "7%"}, "dielectric constant κ": {"bar": "missed, with an error in a change of 37% (45% among films), against a bar of 15% and 90% for predicting no change", "least_change_taken_as_resolved": "57%"}, "mean bond length": {"bar": "missed, with an error in a change of 2.7% among films, against a bar of 2% and 22% for predicting no change", "least_change_taken_as_resolved": "4%"}, "mean coordination number": {"bar": "missed, with an error in a change of 13% (15% among films), against a bar of 10% and 69% for predicting no change", "least_change_taken_as_resolved": "17%"}}}, "density_g_per_cm3": {"mean": 5.318, "standard_error": 0.025, "cells": 6}, "youngs_modulus_gpa": {"mean": 101.623, "standard_error": 3.924, "cells": 6}, "refractive_index": {"mean": 1.922, "standard_error": 0.006, "cells": 4}, "static_dielectric_constant": {"mean": 11.941, "standard_error": 0.63, "cells": 4}, "mean_coordination": {"mean": 4.991, "standard_error": 0.062, "cells": 6}, "mean_bond_length_angstrom": {"mean": 1.98, "standard_error": 0.006, "cells": 6}, "formation_energy_ev_per_atom": {"mean": -2.103, "standard_error": 0.005, "cells": 6}, "reuss_lower_bound_on_youngs_modulus_gpa": 92.589, "neighbours": {"In": {"O": {"number": 5.617, "median_distance_angstrom": 2.162}}, "O": {"In": {"number": 0.864, "median_distance_angstrom": 2.162}, "Si": {"number": 0.692, "median_distance_angstrom": 1.635}, "Sn": {"number": 0.956, "median_distance_angstrom": 2.055}, "Zn": {"number": 0.405, "median_distance_angstrom": 2.004}}, "Si": {"O": {"number": 4.091, "median_distance_angstrom": 1.635}}, "Sn": {"O": {"number": 5.652, "median_distance_angstrom": 2.055}}, "Zn": {"O": {"number": 4.389, "median_distance_angstrom": 2.004}}}, "notes_on_the_results": {"remarks": ["HSE06's highest filled and lowest empty levels at Γ, which may be a defect's, lie 2.96, 3.20, 2.82, 2.99 eV apart in the cells. It puts the six levels on each side of the gap 1.19 eV further apart, on average, than r²SCAN does.", "No Tauc gap is given, since the fitted line ends below the cells' lowest transitions.", "The cells' own indices are 1.920, 1.909, 1.921, 1.936, and those cells' mean density is 5.331 g/cm³."]}, "run_times": ["r²SCAN response to a field in our DFT code, 4 runs (103 atoms): 26 to 37 s each on one H100."]}